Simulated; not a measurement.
{"material": "amorphous SiO₂/largely crystalline HfO₂ with an oxide layer of V", "family": "dipole layers between amorphous silica and largely crystalline hafnia", "design": {"dopant": "V", "codopant": null, "share": 50}, "added_cations_1e14_per_cm2": {"V": 7.26}, "method": "Learned potentials made this structure. NEP89 quenched the two films, and PET-MAD relaxed them, and then, with every mass set to 25 u, melted the middle of the stack at 5000 K, held it at 3200 K for 4.5 ps, cooled it to 1400 K in 9 ps and then to 100 K, and relaxed it. r²SCAN at 500 eV (PAW, Γ point, dipole correction) then relaxed it for up to 12 steps, towards 0.12 eV/Å. Atoms tagged 0 stayed where the potentials put them, and those tagged 2 moved as one body. The undoped stacks' and crystalline oxides' values were calculated beforehand in the DFT code, with the same PAW files. A threshold shift is the vacuum step of a blank, which is the same stack with a layer of HfO₂, less this stack's.", "check_against_measurements": "This method missed its check: for six elements, differences between mean shifts were 0.32 V off, where 0.25 was allowed and predicting no change gives 0.44. That supports a large change's direction, and not its size. The other quantities are unchecked. No measured shift was compared for V.", "limits": "There is no silicon channel, gate metal or fixed charge, and the layer was put at the interface by hand. The potentials have no explicit long-range electrostatics. PET-MAD's energies favour large dipoles more than r²SCAN's do, so it probably exaggerates differences between layers. The slab's free faces can set its gap. The melt's height is fixed by an assumed volume for each oxide, which the added thickness mostly repeats.", "note": "This is one small glass. Its step scatters from glass to glass by 0.6 to 1.2 V, depending on the layer, so only the mean of many is a prediction. A state's shares are as the DFT code divides it among the atoms, and another division would give other shares.", "zero_of_the_shifts": "The blank only adds HfO₂ to HfO₂, which should shift nothing, yet its vacuum step lies 0.26 ± 0.05 V from that of the stack with no layer, for an unknown cause. So the zero of these shifts is unsure by about that much, and those from the blank were mostly more negative than the measured ones.", "threshold_shift_of_all_cells_V": {"mean": -0.254, "standard_error": 0.067, "cells": 125, "mean_from_the_stack_with_no_layer": 0.003}, "r2SCAN": {"vacuum_step_hafnia_less_silica_eV": -1.279, "slab_gap_eV": 1.651, "highest_filled_state_shares": {"O": 0.94, "Si": 0.0, "Hf": 0.06, "V": 0.0}, "lowest_empty_state_shares": {"O": 0.2, "Si": 0.0, "Hf": 0.02, "V": 0.78}, "threshold_shift_V": -0.396, "largest_force_left_eV_per_angstrom": 0.075, "dopants": {"V": {"effective_coordination_number": 3.74, "oxygen_bond_angstrom": 1.718, "share_of_its_oxygens_on_Si": 0.29, "share_of_its_oxygens_on_Hf": 0.61}}, "Si_O_Si_bridges": 40, "oxygens_on_one_Si": 16, "O_O_bonds": 0}, "structure_from_the_learned_potentials": {"cell_angstrom": [10.5, 10.5, 30.0], "elements": "O O O Si O O O Si Si Si O O O O Si O O O O O O O O O O Si Si O O O Si Si O Si O O Si O O O Si Si Si O Si O O Si O O O O O O O O Si O Si O O Si Si O Si O Si Si O Si O O O Hf O O Hf O O Hf O O O Hf O O Hf Hf Hf O O Hf Hf O O O Hf Hf O O O O O O O Hf O Hf Hf Hf O O O O O O O Hf O O Hf O O Hf O Hf O O O Hf Hf O Hf O O O O O O O O Hf Hf O O O O O V O O O O O O O O O V V V V O O O V O O O V V O", "tags": "1001110110101101100000101001101011100010000010100111001000101100001101112212211111121222211122112122221221111212122211112211211111112121122221211111111111111111111111111111", "positions_angstrom": [[5.544, 2.842, 16.752], [8.244, 7.063, 5.134], [1.873, 1.411, 6.953], [3.54, 3.882, 12.158], [2.95, 5.378, 12.453], [2.449, 6.093, 10.04], [1.326, 9.439, 7.222], [7.999, 6.295, 10.914], [9.66, 2.549, 9.59], [7.905, 9.722, 8.429], [6.349, 1.071, 11.778], [9.821, 8.393, 6.412], [6.879, 5.271, 11.577], [4.573, 3.478, 13.345], [4.308, 3.884, 6.342], [2.315, 2.846, 12.256], [6.106, 2.468, 9.52], [9.495, 9.501, 8.758], [7.973, 9.884, 5.218], [5.726, 4.216, 5.618], [7.394, 2.097, 5.486], [3.8, 10.243, 7.447], [5.39, 1.519, 14.745], [7.485, 3.846, 7.535], [7.783, 6.144, 9.322], [7.238, 3.66, 5.922], [0.405, 1.994, 6.702], [0.296, 2.47, 10.744], [7.225, 7.635, 11.492], [1.698, 5.361, 7.689], [10.48, 4.26, 20.31], [2.68, 9.256, 8.07], [4.172, 3.825, 10.657], [2.534, 9.495, 11.187], [8.459, 1.666, 10.174], [7.784, 0.582, 7.548], [1.443, 4.853, 6.158], [3.001, 4.612, 5.648], [4.699, 6.89, 11.277], [8.394, 4.509, 5.144], [8.338, 4.94, 8.393], [3.43, 1.327, 7.342], [1.965, 6.646, 8.628], [0.536, 7.417, 8.685], [4.691, 8.73, 15.44], [4.382, 4.26, 7.946], [9.231, 4.107, 9.456], [0.031, 8.687, 7.814], [7.431, 8.528, 7.39], [2.293, 9.579, 9.603], [3.94, 10.173, 11.497], [3.102, 2.746, 15.599], [0.649, 3.451, 6.065], [0.347, 5.81, 5.355], [6.93, 10.174, 9.649], [4.195, 2.248, 6.255], [9.213, 5.822, 5.67], [9.158, 5.789, 7.297], [6.058, 6.621, 12.085], [9.852, 1.128, 5.822], [0.321, 1.613, 13.401], [0.706, 2.74, 12.279], [8.248, 0.815, 5.994], [3.086, 7.684, 8.009], [8.273, 8.459, 5.975], [10.147, 2.132, 8.097], [3.122, 6.604, 11.409], [4.661, 3.187, 9.239], [3.798, 1.894, 8.814], [6.9, 1.226, 10.268], [5.246, 9.251, 14.028], [9.501, 6.26, 11.566], [9.16, 1.042, 22.591], [5.236, 9.878, 23.292], [5.61, 2.685, 20.786], [3.962, 2.736, 24.489], [5.435, 6.199, 22.979], [2.994, 10.097, 19.979], [9.518, 7.947, 22.204], [4.449, 6.277, 17.414], [8.41, 5.547, 13.933], [3.996, 4.654, 18.59], [8.081, 1.377, 19.946], [2.855, 7.762, 24.235], [6.754, 3.898, 18.932], [1.068, 4.412, 22.796], [5.329, 2.666, 22.949], [7.789, 0.999, 24.127], [0.398, 6.408, 22.779], [8.587, 7.043, 19.144], [8.076, 9.262, 20.402], [4.899, 2.794, 18.876], [2.615, 4.415, 24.098], [3.416, 9.716, 24.684], [8.764, 3.644, 22.243], [7.09, 6.957, 21.881], [10.497, 2.61, 23.056], [1.729, 1.148, 20.215], [6.035, 8.147, 23.78], [6.884, 5.986, 24.476], [3.822, 4.319, 22.453], [6.35, 4.384, 22.572], [0.993, 1.4, 18.444], [8.749, 9.52, 24.089], [1.161, 8.357, 23.326], [1.208, 7.793, 15.705], [3.536, 1.326, 17.877], [3.182, 7.937, 20.582], [6.616, 7.656, 20.03], [8.01, 7.621, 23.65], [3.168, 8.205, 15.554], [9.158, 2.669, 24.608], [5.156, 9.026, 20.612], [1.484, 2.745, 24.661], [1.586, 6.17, 24.54], [1.139, 0.753, 23.12], [9.156, 3.992, 19.388], [4.591, 9.886, 18.68], [7.404, 5.473, 16.277], [0.437, 2.777, 20.93], [10.247, 9.849, 22.527], [3.889, 7.789, 22.577], [4.69, 6.287, 20.696], [3.216, 4.804, 20.59], [6.173, 0.056, 24.866], [10.114, 8.502, 19.203], [6.193, 6.376, 18.459], [4.532, 4.953, 15.752], [10.021, 5.5, 17.276], [8.006, 5.373, 18.172], [4.955, 0.408, 13.009], [2.21, 6.275, 21.439], [7.922, 4.312, 23.974], [1.135, 3.436, 16.84], [6.452, 0.938, 22.562], [2.178, 6.085, 16.878], [0.733, 9.297, 14.426], [6.683, 2.751, 24.457], [9.314, 6.045, 23.986], [3.839, 0.94, 22.613], [4.04, 6.027, 24.498], [7.604, 3.103, 20.604], [2.715, 1.135, 24.26], [3.126, 2.723, 20.135], [0.303, 8.29, 17.318], [5.912, 6.536, 13.673], [0.389, 6.53, 14.285], [9.09, 10.112, 18.225], [5.936, 1.077, 16.394], [1.294, 10.251, 11.923], [1.294, 4.664, 19.327], [2.957, 0.454, 13.823], [1.34, 7.904, 19.817], [0.022, 4.087, 12.877], [10.14, 5.586, 21.091], [2.41, 7.987, 11.807], [3.868, 7.913, 18.502], [5.568, 7.469, 16.037], [9.869, 5.663, 13.216], [7.736, 10.368, 19.125], [7.082, 6.653, 15.05], [1.052, 4.958, 17.552], [7.465, 0.782, 16.209], [8.062, 7.884, 15.095], [0.279, 10.197, 20.616], [1.33, 0.17, 13.623], [4.872, 9.969, 16.526], [1.49, 0.696, 16.001], [5.954, 0.978, 18.48], [4.544, 3.356, 15.189], [1.985, 1.767, 17.058], [6.515, 9.11, 18.486]]}, "structure_after_r2SCAN": {"cell_angstrom": [10.5, 10.5, 30.0], "elements": "O O O Si O O O Si Si Si O O O O Si O O O O O O O O O O Si Si O O O Si Si O Si O O Si O O O Si Si Si O Si O O Si O O O O O O O O Si O Si O O Si Si O Si O Si Si O Si O O O Hf O O Hf O O Hf O O O Hf O O Hf Hf Hf O O Hf Hf O O O Hf Hf O O O O O O O Hf O Hf Hf Hf O O O O O O O Hf O O Hf O O Hf O Hf O O O Hf Hf O Hf O O O O O O O O Hf Hf O O O O O V O O O O O O O O O V V V V O O O V O O O V V O", "tags": "1001110110101101100000101001101011100010000010100111001000101100001101112212211111121222211122112122221221111212122211112211211111112121122221211111111111111111111111111111", "positions_angstrom": [[5.472, 2.962, 16.721], [8.244, 7.063, 5.134], [1.873, 1.411, 6.953], [3.572, 3.932, 12.121], [3.069, 5.45, 12.449], [2.43, 6.119, 10.058], [1.326, 9.439, 7.222], [8.024, 6.373, 10.863], [9.662, 2.561, 9.582], [7.905, 9.722, 8.429], [6.367, 1.127, 11.766], [9.821, 8.393, 6.412], [6.908, 5.364, 11.55], [4.6, 3.432, 13.277], [4.308, 3.884, 6.342], [2.304, 2.954, 12.217], [6.117, 2.463, 9.486], [9.495, 9.501, 8.758], [7.973, 9.884, 5.218], [5.726, 4.216, 5.618], [7.394, 2.097, 5.486], [3.8, 10.243, 7.447], [5.414, 1.602, 14.743], [7.485, 3.846, 7.535], [7.78, 6.168, 9.285], [7.238, 3.66, 5.922], [0.405, 1.994, 6.702], [0.302, 2.518, 10.727], [7.246, 7.725, 11.4], [1.698, 5.361, 7.689], [10.352, 4.374, 20.221], [2.68, 9.256, 8.07], [4.202, 3.849, 10.626], [2.548, 9.558, 11.184], [8.472, 1.669, 10.167], [7.784, 0.582, 7.548], [1.443, 4.853, 6.158], [3.001, 4.612, 5.648], [4.728, 6.966, 11.156], [8.394, 4.509, 5.144], [8.338, 4.94, 8.393], [3.43, 1.327, 7.342], [1.965, 6.646, 8.628], [0.536, 7.417, 8.685], [4.654, 8.862, 15.378], [4.382, 4.26, 7.946], [9.222, 4.117, 9.46], [0.031, 8.687, 7.814], [7.431, 8.528, 7.39], [2.294, 9.59, 9.601], [3.933, 10.284, 11.477], [3.076, 2.85, 15.53], [0.649, 3.451, 6.065], [0.347, 5.81, 5.355], [6.936, 10.182, 9.65], [4.195, 2.248, 6.255], [9.213, 5.822, 5.67], [9.158, 5.789, 7.297], [6.074, 6.726, 11.994], [9.852, 1.128, 5.822], [0.3, 1.714, 13.363], [0.701, 2.84, 12.249], [8.248, 0.815, 5.994], [3.086, 7.684, 8.009], [8.273, 8.459, 5.975], [10.147, 2.132, 8.097], [3.163, 6.663, 11.383], [4.674, 3.183, 9.222], [3.798, 1.894, 8.814], [6.913, 1.235, 10.254], [5.211, 9.388, 13.97], [9.525, 6.368, 11.511], [9.024, 1.161, 22.504], [5.101, 9.998, 23.205], [5.486, 2.797, 20.71], [3.827, 2.855, 24.402], [5.3, 6.319, 22.892], [2.889, 10.221, 19.899], [9.385, 8.067, 22.11], [4.357, 6.396, 17.323], [8.403, 5.658, 13.868], [3.883, 4.782, 18.499], [7.979, 1.493, 19.862], [2.72, 7.881, 24.149], [6.631, 4.015, 18.869], [0.932, 4.531, 22.709], [5.194, 2.785, 22.862], [7.654, 1.119, 24.04], [0.263, 6.528, 22.692], [8.459, 7.143, 19.059], [7.98, 9.38, 20.347], [4.777, 2.923, 18.816], [2.48, 4.534, 24.012], [3.281, 9.836, 24.597], [8.64, 3.766, 22.157], [6.954, 7.077, 21.793], [10.362, 2.73, 22.969], [1.605, 1.263, 20.152], [5.899, 8.267, 23.694], [6.749, 6.106, 24.39], [3.686, 4.438, 22.366], [6.214, 4.504, 22.485], [0.914, 1.494, 18.362], [8.614, 9.64, 24.002], [1.026, 8.476, 23.239], [1.159, 7.914, 15.67], [3.456, 1.442, 17.779], [3.07, 8.066, 20.501], [6.501, 7.76, 19.942], [7.875, 7.74, 23.564], [3.128, 8.346, 15.523], [9.023, 2.788, 24.522], [5.052, 9.149, 20.543], [1.349, 2.864, 24.574], [1.45, 6.29, 24.453], [1.004, 0.872, 23.034], [9.032, 4.092, 19.31], [4.487, 10.006, 18.614], [7.331, 5.566, 16.19], [0.317, 2.897, 20.843], [10.111, 9.969, 22.441], [3.754, 7.908, 22.491], [4.566, 6.41, 20.602], [3.093, 4.933, 20.514], [6.038, 0.176, 24.78], [9.999, 8.599, 19.134], [6.084, 6.474, 18.369], [4.491, 5.059, 15.657], [9.92, 5.567, 17.205], [7.893, 5.47, 18.094], [4.925, 0.565, 12.983], [2.089, 6.396, 21.358], [7.786, 4.432, 23.887], [1.07, 3.537, 16.741], [6.317, 1.057, 22.476], [2.078, 6.204, 16.8], [0.683, 9.402, 14.39], [6.548, 2.871, 24.37], [9.179, 6.164, 23.9], [3.704, 1.059, 22.526], [3.905, 6.147, 24.411], [7.481, 3.209, 20.531], [2.579, 1.255, 24.173], [2.998, 2.844, 20.041], [0.206, 8.379, 17.257], [5.898, 6.68, 13.579], [0.38, 6.648, 14.226], [8.991, 10.208, 18.152], [5.926, 1.2, 16.39], [1.302, 10.31, 11.917], [1.166, 4.775, 19.232], [2.932, 0.563, 13.795], [1.228, 8.031, 19.74], [0.032, 4.198, 12.833], [10.021, 5.709, 20.992], [2.473, 8.05, 11.814], [3.78, 8.034, 18.422], [5.52, 7.578, 15.95], [9.868, 5.772, 13.164], [7.644, 10.475, 19.059], [7.033, 6.769, 14.982], [0.963, 5.055, 17.463], [7.47, 0.957, 16.256], [8.036, 7.983, 15.047], [0.159, 10.306, 20.531], [1.302, 0.275, 13.606], [4.864, 10.089, 16.472], [1.429, 0.807, 15.901], [5.858, 1.093, 18.425], [4.527, 3.444, 15.147], [1.904, 1.878, 16.979], [6.425, 9.224, 18.424]]}, "run_times": ["melt and quench of 2 cells with the learned potential PET-MAD, 64 runs (172 atoms): 2,081 to 5,936 s each on 4 vCPUs (AMD EPYC, Intel Xeon).", "r²SCAN relaxation, 128 runs (172 atoms): 104 to 733 s each on 16 vCPUs (AMD EPYC, Intel Xeon).", "HSE06 single point, 4 runs (172 atoms): 557 to 805 s each on 16 vCPUs (AMD EPYC)."]}